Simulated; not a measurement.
{"formula": "ScHfCo2", "space_group": "P4/mmm", "property": "magnetic ground state among collinear orders", "method": {"name": "r²SCAN", "program": "dft", "known_error": "On metals of V to Ni other than oxides and halides in our tests, it told rightly whether a magnet has a net moment or is an antiferromagnet in 82 of 96, made strong magnets' net moments 14% too large on average, and gave moments to 13 of 22 that have no magnetic order. Its competing phases and elements may have used any of our builds. Put on one zero, their energies agreed within 0.13 meV per atom in nine of ten, but about one magnetic run in fifty ended in another state."}, "notes": ["The moments are spins alone, and a site's is that within a sphere whose radius is about 0.4 of its atom's shortest bond.", "The values with spin–orbit coupling rest on a further run, with no atom moved and the spins started along c. All the others leave it out.", "The polarisation is averaged over about 0.1 eV.", "Moments that are too large can reverse the polarisation's sign, as they do in iron.", "In our tests r²SCAN made most magnetic metals' net moments too large, a few by over half. A weak moment can be several times too large, and even a large one may not be real."], "caution": "Some of these results are doubtful; see the notes after them.", "structure": {"cell": {"a": 3.153, "c": 6.323}, "sites": [["Sc", "1a", 0, 0, 0], ["Hf", "1b", 0, 0, 0.5], ["Co", "2h", 0.5, 0.5, 0.259]], "relaxed_in": "r²SCAN", "starting_structure": "a calculated one from the Open Quantum Materials Database"}, "values": {"magnetic_order": "ferromagnetic", "kind_of_order_is_decided_in_this_method": true, "net_moment_μB_per_formula_unit": 1.14, "magnetisation_T": 0.21, "site_moments_μB": {"Sc": -0.3, "Hf": -0.25, "Co": 1.23}, "spin_polarisation_at_fermi_level_percent": 62, "with_spin_orbit": {"sizes_of_spin_moments_μB": {"Sc": 0.3, "Hf": 0.25, "Co": 1.23}, "net_spin_moment_μB_per_formula_unit": 1.14}, "without_it_on_the_same_k_points": {"sizes_of_spin_moments_μB": {"Sc": 0.3, "Hf": 0.25, "Co": 1.23}, "net_spin_moment_μB_per_formula_unit": 1.14}, "list_of_orders": [{"order": "parallel spins", "energy_meV_per_magnetic_atom": 0}, {"order": "spins opposed in all of the Co–Co pairs at 3.05 Å, none at 3.15 Å and none at 3.27 Å", "energy_meV_per_magnetic_atom": 47}, {"order": "spins opposed in none of the Co–Co pairs at 3.05 Å, half at 3.15 Å and none at 3.27 Å", "energy_meV_per_magnetic_atom": 69}, {"order": "spins opposed in all of the Co–Co pairs at 3.05 Å, none at 3.15 Å and all at 3.27 Å", "energy_meV_per_magnetic_atom": 76}]}, "ground_state": {"method": "r²SCAN", "program": "dft", "energy_above_hull_meV_per_atom": 0}, "notes_on_the_results": {"notes": ["By their coarse meshes of k-points, the list's energies can be several meV off.", "Learned potentials relaxed some other structures of this formula and put them higher, and DFT didn't calculate them, so one may still be lower.", "The opposed moments on Sc and Hf are too small to count in the order's name, and over 0.5 μB they would make it ferrimagnetic.", "This is the lowest state found from 13 collinear starts. The list's distances and energies, per Co, are from rougher runs with fewer k-points, on the structure relaxed from parallel spins. With the two compared states relaxed and with the full k-points, the best other state of short period (spins opposed in none of the pairs at 3.05 Å, half at 3.15 Å and none at 3.27 Å) lies 71 meV per Co higher. An order that turns over less often, as with two layers up and two down, or unevenly, as with one spin in four, lies closer to parallel spins, at +47 meV per Co in the rougher runs, but isn't counted as the best other state. The list leaves out further states, from +78 up."]}}